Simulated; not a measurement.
{"formula": "Pb5Ti5O14", "space_group": "P1", "property": "doping limits", "method": {"name": "r²SCAN supercells of the charged native defects, at one k-point, corrected for their size, and set against HSE06's band edges", "program": "VASP 6.6.1, with our DFT code for the band edges and the permittivity, and pydefect 0.10.1 for the correction", "known_error": "Where two crystals' limits differed by 0.75 eV or more, the one with the lower value had reached the higher measured carrier density in 26 of 26 p-type pairs, mostly against three oxides, and 36 of 47 n-type ones, and in wide gaps the limits can be too hopeful by 0.7 eV or more."}, "notes": ["A limit is the Fermi level at which the first of these native defects costs nothing, and says nothing of whether a dopant dissolves or is shallow."], "caution": "Some of these results are doubtful; see the notes after them.", "structure": {"cell": {"a": 6.003, "b": 7.093, "c": 8.505, "alpha": 77.42, "beta": 72.6, "gamma": 82.58}, "sites": [["Pb", "1a", 0, 0, 0], ["Pb", "1a", 0.1799, 0.8269, 0.6375], ["Pb", "1a", 0.4112, 0.6271, 0.2199], ["Pb", "1a", 0.6113, 0.429, 0.8156], ["Pb", "1a", 0.8039, 0.2216, 0.4088], ["Ti", "1a", 0.0509, 0.5223, 0.0145], ["Ti", "1a", 0.226, 0.3504, 0.602], ["Ti", "1a", 0.4351, 0.1352, 0.2098], ["Ti", "1a", 0.6155, 0.9598, 0.7982], ["Ti", "1a", 0.8335, 0.7419, 0.4054], ["O", "1a", -0.0089, 0.2037, 0.6751], ["O", "1a", -0.0026, 0.6831, 0.1817], ["O", "1a", 0.0916, 0.5857, 0.4852], ["O", "1a", 0.1903, 0.4918, 0.7851], ["O", "1a", 0.2039, 0.9879, 0.285], ["O", "1a", 0.3009, 0.3761, 0.0868], ["O", "1a", 0.3989, 0.2881, 0.3832], ["O", "1a", 0.4219, 0.7766, 0.8882], ["O", "1a", 0.4803, 0.1863, 0.6861], ["O", "1a", 0.6016, 0.0802, 0.9836], ["O", "1a", 0.6103, 0.5847, 0.4809], ["O", "1a", 0.6917, 0.9776, 0.2868], ["O", "1a", 0.7962, 0.8851, 0.5879], ["O", "1a", 0.7973, 0.3976, 0.0805]], "relaxed_in": "r²SCAN", "starting_structure": "a calculated one from the Alexandria database"}, "values": {"host_band_gap_eV": 1.38, "p_type_limit_above_valence_band_eV": 1.89, "n_type_limit_below_conduction_band_eV": 2.86, "growth_for_these_limits": "the only one that competing phases leave"}, "ground_state": {"method": "r²SCAN", "program": "our DFT code", "energy_above_hull_meV_per_atom": 104, "magnetic_order": "none"}, "notes_on_the_results": {"notes": ["Its two limits cross in one growth, so at every Fermi level some native defect's formation energy is below zero, and by these energies the crystal would disorder or decompose in that growth.", "The limits are from vacancies of Pb, Ti and O; the vacancy of a whole TiO₄ group; interstitial Pb, Ti and O; the antisites Pb on Ti, Pb on O, Ti on Pb, Ti on O, O on Pb and O on Ti. Of the sites of Pb, Ti and O, only three each were calculated. Net charges are in brackets, with any spin. The elements' usual charges are no guide here, so each is taken with its electrons paired at growing charges of both signs, up to one that is too great for it, and beyond 4 only as far as its ions' full charges lead. Unpaired electrons are tried where one of those states has a level for them. A listed state needn't be the defect's stable one anywhere in the gap, and at a high charge may include carriers that the host traps beside it. A defect that rebuilds its bonds in a way that wasn't calculated may cost less, which would make a limit too hopeful. No group was calculated as an interstitial. The supercell has 72 atoms, and its images lie 9.8 Å apart. There, at one mean-value k-point, away from Γ, VASP relaxed 271 defect structures with PBEsol, and then, with r²SCAN, each defect's best at each charge that it held. A relaxation stops, often at its first step in the second functional, once it is predicted to gain under 4 meV more in the first or 8 meV in the second, and that gain is counted. One that runs out of steps may have up to 50 meV left. The size correction (after Kumagai and Oba) uses a static permittivity of 18 to 66 by axis.", "Aligned by the mean electrostatic potential, HSE06's valence-band top lies 0.13 eV below r²SCAN's, and its conduction-band bottom 0.55 eV above r²SCAN's, whose gap is 0.70 eV with the supercell's settings. These values leave out spin–orbit coupling, which widens the ground state's gap by 0.06 eV. The chemical potentials are bounded by the crystal's competing phases, calculated in our DFT code with r²SCAN at 0 K, and by O₂ at 1000 K and 1 bar, with free energies from CODATA and the NIST-JANAF tables. Any lower form of its own formula is ignored. These energies put the crystal 104 meV per atom above its competing phases of other formulas, so it is taken as level with them, which narrows the chemical potentials' range or fixes them. No growth is in equilibrium with so unstable a crystal. Its own atoms' chemical potentials are on average 0.10 eV higher than those that are used, and one element's may be many times that, which could shift a limit either way.", "p-type limit: 1.89 eV, counted from the valence-band top into the gap. With the Fermi level there, the Ti vacancy (2+) costs nothing. This is with chemical potentials, counted from the elements at 0 K, of 0.00 eV for Pb, −4.63 eV for Ti and −2.70 eV for O, in equilibrium with elemental Pb, solid PbTiO₃ from the Materials Project and solid PbTi₃O₇ from the Materials Project.", "In that growth, with the Fermi level at the valence-band top, the formation energies, in the order in which the donors would pin it, are −3.78 eV for the Ti vacancy (2+), −3.62 eV for O on Pb (2+), −3.37 eV for interstitial O (2+), −2.77 eV for Pb on Ti (2+), −4.11 eV for interstitial O (4+), −3.55 eV for Pb on Ti (4+), −1.18 eV for the Pb vacancy (2+), −2.18 eV for the Pb vacancy (4+), 0.11 eV for O on Ti (2+), 0.72 eV for the O vacancy (4+), 0.96 eV for O on Pb (4+), 1.02 eV for Ti on Pb (4+), 2.31 eV for Pb on O (7+, spin 1/2), 2.30 eV for Pb on O (6+), 1.27 eV for Ti on Pb (3+, spin 1/2), 1.40 eV for O on Ti (3+, spin 1/2), 2.68 eV for interstitial Ti (5+, spin 1/2), 1.65 eV for the TiO₄ vacancy (3+, spin 1/2), 2.90 eV for Pb on O (5+, spin 1/2), 4.31 eV for Ti on O (7+, spin 1/2), 3.08 eV for interstitial Pb (5+, spin 1/2), 2.56 eV for the TiO₄ vacancy (4+), 1.42 eV for the O vacancy (2+), 3.06 eV for Pb on O (4+), 4.63 eV for Ti on O (6+), 3.14 eV for O on Ti (4+), 3.19 eV for interstitial Pb (4+), 3.23 eV for interstitial Ti (4+), 1.66 eV for Ti on Pb (2+), 5.11 eV for Ti on O (5+, spin 1/2), 3.50 eV for interstitial Ti (3+, spin 1/2), 5.59 eV for Ti on O (4+), 3.19 eV for interstitial Pb (2+), 3.45 eV for the TiO₄ vacancy (2+), 3.85 eV for Pb on O (2+), 4.00 eV for interstitial Ti (2+, spin 1), 6.39 eV for Ti on O (3+, spin 1/2) and 6.90 eV for Ti on O (2+). Where a defect costs more at a greater charge, by these energies it never takes that charge with the Fermi level in the gap. For a lower form of Pb on Ti (4+), a lower form of Ti on O (2+) and a lower form of O on Ti (2+) there is only a rough estimate from PBEsol, by which each would pin the Fermi level later. Around the Ti vacancy (2+), one O atom nearby moves 3.1 Å away from the site, and then has 2 Ti at 2.02 Å and 1 Pb at 2.40 Å.", "n-type limit: 2.86 eV, counted from the conduction-band bottom into the gap. With the Fermi level there, O on Ti (2−) costs nothing. This is in the same growth.", "In that growth, with the Fermi level at the conduction-band bottom, the formation energies, in the order in which the acceptors would pin it, are −5.72 eV for O on Ti (2−), −3.88 eV for O on Pb (2−), −3.18 eV for the Ti vacancy (2−), −2.77 eV for the Ti vacancy (3−, spin 1/2), −3.39 eV for the Ti vacancy (4−), −1.55 eV for the Pb vacancy (2−), −0.64 eV for Pb on Ti (−, spin 1/2), −1.26 eV for Pb on Ti (2−), −2.00 eV for O on Pb (4−), 0.31 eV for O on Ti (4−), 2.65 eV for Ti on Pb (4−), 2.99 eV for Ti on Pb (3−, spin 1/2), 2.94 eV for Ti on Pb (2−), 3.41 eV for the TiO₄ vacancy (2−), 4.05 eV for interstitial Pb (2−), 5.53 eV for Pb on O (2−), 3.42 eV for interstitial Pb (−, spin 1/2), 8.36 eV for Ti on O (2−) and 8.70 eV for Ti on O (−, spin 1/2). Where a defect costs more at a greater charge, by these energies it never takes that charge with the Fermi level in the gap. For a lower form of O on Ti (4−) there is only a rough estimate from PBEsol, by which it would pin the Fermi level later. O on Ti (2−) has 1 Ti at 1.86 Å, where Ti had 4 O at 1.75 to 1.94 Å (of which 4 O are now 2.98 to 6.05 Å away), and lies 2.4 Å off the site, and one O atom has moved 3.1 Å away from the defect's site.", "The Ti vacancy (4+) and the Ti vacancy (3+) are left out, since each doesn't hold that charge here, and takes electrons from the valence band or from distant atoms. The O vacancy (5+), the TiO₄ vacancy (5+), interstitial O (+), interstitial O (3+), the Pb vacancy (4−), the Pb vacancy (3−), the O vacancy (2−), the O vacancy (−), the TiO₄ vacancy (4−), the TiO₄ vacancy (−), the TiO₄ vacancy (3−), interstitial Pb (4−), interstitial Pb (3−), interstitial Ti (2−), interstitial Ti (−), interstitial O (2−), interstitial O (−), Pb on Ti (4−), Pb on Ti (3−), Pb on O (4−), Pb on O (−), Pb on O (3−), Ti on Pb (−), Ti on O (4−), Ti on O (3−), O on Pb (6−), O on Pb (3−), O on Pb (5−) and O on Ti (6−) are left out, since each doesn't hold that charge here, and gives electrons to the conduction band or to distant atoms. Whether a defect holds a charge was tested only in PBEsol or r²SCAN, so a state that is left out might be held with the Fermi level between r²SCAN's band edge and HSE06's. A hole or an electron in a wide orbital that is made of a band's own states is taken to move with that band's edge from r²SCAN to HSE06. The formation energies above include that change, which is 1.10 eV for interstitial Pb (2−), 0.55 eV for Ti on Pb (3−, spin 1/2), 1.10 eV for Ti on O (2−) and 1.10 eV for Ti on O (−, spin 1/2).", "The remaining notes are on the crystal's structure and ground state.", "At its size, the gap in r²SCAN is typically 20 to 40% too narrow, by our tests, and can be under half the real one."]}, "run_times": {"this_property": ["Our DFT code, r²SCAN single point (24 atoms, 32 k-points): 29 s on 4 vCPUs (AMD EPYC).", "Our DFT code, r²SCAN single point (24 atoms, 120 k-points): 26 s on 16 vCPUs (AMD EPYC).", "Our DFT code, HSE06 single point with band energies (24 atoms, 48 k-points, bands at 6 k-points): 5.8 min on 32 vCPUs (AMD EPYC).", "Our DFT code, r²SCAN single point with band energies (24 atoms, 60 k-points, bands at 4 k-points): 18 s on 16 vCPUs (AMD EPYC).", "Our DFT code, r²SCAN DFPT Γ-point phonons, permittivity and Born charges with their ground state (24 atoms, 75 k-points, further k-points of its own for the field's response): 4.3 min on 16 vCPUs (AMD EPYC).", "pydefect, finite-size charge corrections, 332 runs: 2 to 4 s each on 4 vCPUs, summing to 13 min.", "Its runs, timed or not, include those on the perfect crystal, and any on an element, but not those behind its hull of competing phases."]}}